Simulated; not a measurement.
{"formula": "SrCu2BS4", "space_group": "I-42m", "property": "magnetic moments under pressure", "method": {"name": "r²SCAN, from cells of slightly less and more volume with the shape and atoms relaxed, at 0 K", "program": "dft", "known_error": "In our tests of r²SCAN on three strongly magnetic metals, the net moment's fall with pressure was within 12% of the measured one in two of them, but three times too small in YFe₂, and in 29 crystals whose d ln m/d ln V was 1 or more, another meta-GGA found no magnetic order in half, and typically differed by a factor of two in the rest."}, "caution": "The crystal's structure or ground state is in some doubt; see the notes after the results.", "structure": {"cell": {"a": 6.08, "c": 7.583}, "sites": [["Sr", "2a", 0, 0, 0], ["Cu", "4d", 0, 0.5, 0.25], ["B", "2b", 0, 0, 0.5], ["S", "8i", 0.1835, 0.1835, 0.3545]], "relaxed_in": "r²SCAN", "starting_structure": "a calculated one from the Alexandria database"}, "values": {"log_moment_slope_with_log_volume": null, "hydrostatic_bulk_modulus_GPa": 72.9}, "ground_state": {"method": "r²SCAN", "program": "dft", "energy_above_hull_meV_per_atom": 25, "magnetic_order": "ferromagnetic", "kind_of_order_is_decided_in_this_method": false}, "notes_on_the_results": {"notes": ["With 2% less and more volume (steps of 0.02 in ln V), and the shape and atoms relaxed, in the same magnetic order, the pressure changes by +1.51 and −1.41 GPa, which is a bulk modulus of 72.9 GPa. Each 1% of volume changes a by 0.15% and c by 0.70%.", "The moments are lost when squeezed, so no slope is given. From the squeezed cell to the stretched one, the integral of the spin density's size is 0.000, 0.052 and 0.067 μB per atom.", "The remaining notes are on the crystal's structure and ground state.", "DFT often gives a metal weak moments that the real one lacks, so this one's may not be real."]}, "run_times": {"this_property": ["r²SCAN relaxation in a fixed cell, 6 runs (8 atoms, 9×9×9 k-mesh, spin-polarised): from 17 s (2 steps) to 28 s (3 steps) on 16 vCPUs (AMD EPYC), summing to 2.4 min."]}}